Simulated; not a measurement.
{"formula": "Nb3SeBr6Cl", "space_group": "P3m1", "property": "orbital make-up of the electronic states", "method": {"name": "r²SCAN+rVV10, with Löwdin's projections of the states", "program": "our DFT code", "known_error": "In our tests on 61 crystals, our DFT code and VASP agreed within 0.05 eV on a centre and 1 point on a share nine times in ten, but another choice of orbitals often changes a share by 10 to 60% of itself, and typically moves a centre by 0.1 eV, or by 0.3 for an early metal's d and 0.7 for a metal's p."}, "notes": ["Our DFT code projects the states on free atoms' orbitals, made orthogonal by Löwdin's method, and our own script averages over energy, so counts and shares are approximate.", "A shell's centre is the mean energy of the middle 80% of its filled states, over all its element's atoms, and its marks are the means around their 10% and 90% points. Its count includes its share of the bonds, so a formally empty shell has one too.", "Energies are from the valence-band top, and states are counted down to −17 eV. A shell may have gaps between its marks, so its centre is a mean and needn't be a level. Weight in a distant band can pull a mark far out, and the centre too.", "The shares of the highest filled and the lowest empty state are means over any states that are degenerate with them. Those within 0.3 eV can differ, since a flatter band nearby can outweigh that state.", "The rest of the states lies in shells that aren't named, such as most elements' outer s, or in no orbital, as between the atoms. Most metals' empty p shells aren't projected on, so their neighbours' counts and shares take in part of that weight.", "These states are calculated without spin–orbit coupling, which would split Br 4p and Se 4p."], "caution": "The crystal's structure or ground state is in some doubt; see the notes after the results.", "values": {"filled_shells": {"Nb 4d": {"electrons_per_atom": 4.0, "centre_eV": -2.48, "lower_mark_eV": null, "upper_mark_eV": -0.1}, "Se 4p": {"electrons_per_atom": 4.2, "centre_eV": -2.77, "lower_mark_eV": -4.8, "upper_mark_eV": -1.3}, "Br 4p": {"electrons_per_atom": 5.2, "centre_eV": -3.57, "lower_mark_eV": -5.3, "upper_mark_eV": -1.9}, "Cl 3p": {"electrons_per_atom": 5.4, "centre_eV": -4.09, "lower_mark_eV": -5.5, "upper_mark_eV": -2.4}}, "shares_within_0.3_eV_of_the_valence_band_top_percent": {"Nb 4d": 82, "Br 4p": 10, "Se 4p": 4, "Cl 3p": 1, "the rest": 2}, "shares_within_0.3_eV_of_the_conduction_band_bottom_percent": {"Nb 4d": 71, "Br 4p": 24, "Se 4p": 1, "the rest": 4}, "shares_of_the_highest_filled_state_percent": {"Nb 4d": 79, "Br 4p": 11, "Se 4p": 4, "Cl 3p": 2, "the rest": 3}, "shares_of_the_lowest_empty_state_percent": {"Nb 4d": 72, "Br 4p": 23, "the rest": 4}}, "structure": {"cell": {"a": 7.079, "c": 6.443}, "sites": [["Nb", "3d", 0.1369, 0.8631, 0], ["Se", "1a", 0, 0, 0.29], ["Br", "3d", 0.5018, 0.4982, 0.2259], ["Br", "3d", 0.83, 0.17, 0.7372], ["Cl", "1b", "1/3", "2/3", 0.8051]], "relaxed_in": "r²SCAN+rVV10", "starting_structure": "a calculated one, made by putting other elements into a structure from the Materials Project or the Crystallography Open Database and relaxing it with the learned potential PET-OMat"}, "ground_state": {"method": "r²SCAN+rVV10", "program": "our DFT code", "energy_above_hull_meV_per_atom": 9, "magnetic_order": "none"}, "notes_on_the_results": {"notes": ["Part of Nb 4d lies far down, among the s bands, which pull its lower mark down to −7.9 eV, so that isn't given as a value.", "The remaining notes are on the crystal's structure and ground state.", "At its size, the gap in r²SCAN+rVV10 is typically 20 to 40% too narrow, by our tests, and can be under half the real one."]}, "run_times": {"this_property": ["Our DFT code, r²SCAN+rVV10 single point with density of states (11 atoms, 5×5×5 k-mesh, 9×9×9 k-mesh for the density of states): 38 s on 16 vCPUs (Intel Xeon)."]}}